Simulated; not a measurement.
{"formula": "BaMnO3", "space_group": "P6_3cm", "property": "electronic permittivity and Born charges", "method": {"name": "HSE06 perturbation theory, with the ions held, on the structure from r²SCAN+U (U = 1.7 eV on Mn), in its magnetic order and averaged over that order's domains", "program": "dft", "known_error": "In our tests of HSE06 on 15 magnetic insulators, beside four in which it gave no value or didn't finish, the electronic permittivity was typically 6% from the measured one, and no crystal's mean error was much over 10%, except in two compounds of Eu, whose values were 20 and 51% too high."}, "notes": ["The indices and the reflectance, at normal incidence, hold well below the gap and above the vibrations, and the polarisability is by Clausius and Mossotti's relation. A single permittivity is a mean over directions, and the single index and the reflectance follow from the mean electronic permittivity. The principal indices are listed lowest first, and the birefringence is their spread.", "Tensors have x along a and y in the plane of a and b, and a Born tensor is that of the atom at its site's listed position, with a row for each direction of the field. An element's sites are numbered in the structure's order.", "The structure's stability wasn't tested in HSE06.", "The remaining notes are on the crystal's structure and ground state.", "In our tests on oxides, the gap in r²SCAN with a U missed measured ones by 0.5 eV on average, and was about as often too wide as too narrow.", "r²SCAN+U can choose the wrong magnetic order, or give one to a crystal that really has none."], "values": {"electronic_permittivity": 4.52, "refractive_index": 2.13, "principal_refractive_indices": [1.95, 1.95, 2.444], "birefringence": 0.494, "reflectance_below_the_gap": 0.13, "electronic_polarisability_Å3_per_formula_unit": 8.89, "electronic_permittivity_tensor": [[3.8, 0, 0], [0, 3.8, 0], [0, 0, 5.97]], "born_charges_e": [{"site": "Ba", "mean": 2.97, "tensor": [[3.16, 0, -0.17], [0, 3.16, 0], [-0.03, 0, 2.59]]}, {"site": "Mn1", "mean": 3.5, "tensor": [[2.01, 0, 0], [0, 2.01, 0], [0, 0, 6.5]]}, {"site": "Mn2", "mean": 3.5, "tensor": [[1.99, 0, 0], [0, 1.99, 0], [0, 0, 6.52]]}, {"site": "O1", "mean": -2.16, "tensor": [[-2.21, 0, 0.16], [0, -1.23, 0], [0.1, 0, -3.03]]}, {"site": "O2", "mean": -2.16, "tensor": [[-1.49, -0.4, 0.06], [-0.4, -1.95, 0.09], [0.04, 0.06, -3.04]]}]}, "structure": {"cell": {"a": 9.906, "c": 4.868}, "sites": [["Ba", "6c", 0.3338, 0, 0], ["Mn", "2a", 0, 0, 0.1895], ["Mn", "4b", "1/3", "2/3", 0.2933], ["O", "6c", 0.1477, 0, 0.4375], ["O", "12d", 0.1856, 0.5188, 0.5448]], "relaxed_in": "r²SCAN+U (U = 1.7 eV on Mn)", "starting_structure": "a measured one from the Crystallography Open Database"}, "ground_state": {"method": "r²SCAN+U", "program": "dft", "energy_above_hull_meV_per_atom": 0, "magnetic_order": "antiferromagnetic"}, "run_times": {"this_property": ["HSE06 single point (30 atoms, 16 k-points, spin-polarised): 86 s on 16 vCPUs (AMD EPYC).", "HSE06 DFPT permittivity and Born charges with their ground state (30 atoms, 16 k-points, further k-points of its own for the field's response, spin-polarised): 12 min on 32 vCPUs (AMD EPYC).", "Together these used 6.8 vCPU-hours."]}}